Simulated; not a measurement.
{"formula": "NaTcO(PO4)", "space_group": "C2/c", "property": "magnetic ground state among collinear orders", "method": {"name": "r²SCAN", "program": "dft", "known_error": "On insulators without a U in our tests, it told rightly whether a magnet has a net moment or is an antiferromagnet in 124 of 135, missed measured ordered moments by 0.4 μB on average, and gave an order to 9 of 22 that really have none. Its competing phases and elements may have used any of our builds. Put on one zero, their energies agreed within 0.13 meV per atom in nine of ten, but about one magnetic run in fifty ended in another state."}, "notes": ["The moments are spins alone, and a site's is that within a sphere whose radius is about 0.4 of its atom's shortest bond. That holds only a third to three quarters of a 4d or 5d ion's spin."], "caution": "Some of these results are doubtful; see the notes after them.", "values": {"magnetic_order": "antiferromagnetic", "kind_of_order_is_decided_in_this_method": true, "net_moment_μB_per_formula_unit": 0.0, "site_moments_μB": {"Tc": [1.39, -1.39]}, "list_of_orders": [{"order": "the ground state's order (spins opposed in all of the Tc–Tc pairs at 3.60 Å and all at 5.41 Å)", "energy_meV_per_magnetic_atom": -277}, {"order": "spins opposed in all of the Tc–Tc pairs at 3.60 Å and half at 5.41 Å", "energy_meV_per_magnetic_atom": -271}, {"order": "spins opposed in all of the Tc–Tc pairs at 3.60 Å and none at 5.41 Å", "energy_meV_per_magnetic_atom": -267}, {"order": "spins opposed in half of the Tc–Tc pairs at 3.60 Å and all at 5.41 Å", "energy_meV_per_magnetic_atom": -149}, {"order": "parallel spins", "energy_meV_per_magnetic_atom": 0}]}, "structure": {"cell": {"a": 6.649, "b": 8.542, "c": 7.2, "beta": 115.46}, "sites": [["Na", "4e", 0, 0.3309, 0.25], ["Tc", "4a", 0, 0, 0], ["P", "4e", 0, 0.682, 0.25], ["O", "4e", 0, 0.0698, 0.25], ["O", "8f", 0.1019, 0.2166, 0.6339], ["O", "8f", 0.1776, 0.427, 0.9051]], "relaxed_in": "r²SCAN", "starting_structure": "a calculated one from the Alexandria database"}, "ground_state": {"method": "r²SCAN", "program": "dft", "energy_above_hull_meV_per_atom": 0}, "notes_on_the_results": {"notes": ["By their coarse meshes of k-points, the list's energies can be several meV off.", "Spins are opposed in all of the Tc–Tc pairs at 3.60 Å. The spins form alternating (1 0 −1) layers, 2.9 Å apart. The pairs that O bridges at over 140° are Tc–O–Tc at 3.60 Å (143°), all opposed.", "This is the lowest state found from 19 collinear starts. The list's distances and energies, per Tc, are from rougher runs with fewer k-points, on one structure close to the final one. With the two compared states relaxed and with the full k-points, this state lies 266 meV per Tc below parallel spins. The list leaves out further states, from −141 up. In the list, the state at 0 is a metal.", "Without a U, the gap in r²SCAN of a compound with moments on an open d shell can be several times too narrow."]}}